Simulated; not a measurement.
{"material": "amorphous SiO₂/largely crystalline HfO₂ with an oxide layer of 75% V and 25% Ta", "family": "dipole layers between amorphous silica and largely crystalline hafnia", "design": {"dopant": "Ta", "codopant": "V", "share": 75}, "added_cations_1e14_per_cm2": {"Ta": 1.81, "V": 5.44}, "method": "Learned potentials made this structure. NEP89 quenched the two films, and PET-MAD relaxed them, and then, with every mass set to 25 u, melted the middle of the stack at 5000 K, held it at 3200 K for 4.5 ps, cooled it to 1400 K in 9 ps and then to 100 K, and relaxed it. r²SCAN at 500 eV (PAW, Γ point, dipole correction) then relaxed it for up to 12 steps, towards 0.12 eV/Å. Atoms tagged 0 stayed where the potentials put them, and those tagged 2 moved as one body. The undoped stacks' and crystalline oxides' values were calculated beforehand in the DFT code, with the same PAW files. A threshold shift is the vacuum step of a blank, which is the same stack with a layer of HfO₂, less this stack's.", "check_against_measurements": "This method missed its check: for six elements, differences between mean shifts were 0.32 V off, where 0.25 was allowed and predicting no change gives 0.44. That supports a large change's direction, and not its size. The other quantities are unchecked. No measured shift was compared for V.", "limits": "There is no silicon channel, gate metal or fixed charge, and the layer was put at the interface by hand. The potentials have no explicit long-range electrostatics. PET-MAD's energies favour large dipoles more than r²SCAN's do, so it probably exaggerates differences between layers. The slab's free faces can set its gap. The melt's height is fixed by an assumed volume for each oxide, which the added thickness mostly repeats.", "note": "This is one small glass. Its step scatters from glass to glass by 0.6 to 1.2 V, depending on the layer, so only the mean of many is a prediction. A state's shares are as the DFT code divides it among the atoms, and another division would give other shares.", "zero_of_the_shifts": "The blank only adds HfO₂ to HfO₂, which should shift nothing, yet its vacuum step lies 0.26 ± 0.05 V from that of the stack with no layer, for an unknown cause. So the zero of these shifts is unsure by about that much, and those from the blank were mostly more negative than the measured ones.", "threshold_shift_of_all_cells_V": {"mean": -0.383, "standard_error": 0.068, "cells": 124, "mean_from_the_stack_with_no_layer": -0.123}, "r2SCAN": {"vacuum_step_hafnia_less_silica_eV": 0.048, "slab_gap_eV": 0.343, "highest_filled_state_shares": {"O": 0.95, "Si": 0.0, "Hf": 0.05, "V": 0.0, "Ta": 0.0}, "lowest_empty_state_shares": {"O": 0.26, "Si": 0.03, "Hf": 0.0, "V": 0.72, "Ta": 0.0}, "threshold_shift_V": -1.139, "largest_force_left_eV_per_angstrom": 0.109, "dopants": {"Ta": {"effective_coordination_number": 4.46, "oxygen_bond_angstrom": 1.906, "share_of_its_oxygens_on_Si": 0.1, "share_of_its_oxygens_on_Hf": 0.5}, "V": {"effective_coordination_number": 3.86, "oxygen_bond_angstrom": 1.725, "share_of_its_oxygens_on_Si": 0.17, "share_of_its_oxygens_on_Hf": 0.54}}, "Si_O_Si_bridges": 44, "oxygens_on_one_Si": 8, "O_O_bonds": 0}, "structure_from_the_learned_potentials": {"cell_angstrom": [10.5, 10.5, 30.0], "elements": "O O O Si O O Si Si O O O O O O Si O O Si Si O O O Si O O Si Si Si Si O O O Si Si O O O O O O O O O Si O Si O O O O O O Si Si Si O Si O Si O Si O O Si O Si Si O O O O O O O Hf Hf O O O Hf O O O Hf O Hf Hf O O O O Hf O Hf O O Hf O Hf O Hf O O Hf O Hf O O O O O O Hf O O O O Hf Hf Hf O O O O O Hf O Hf O O O Hf Hf Hf O O Hf O Hf O O O O O O O O O O V V O O O O O O O V O V Ta Ta O O V O O O O V O", "tags": "0101010001001100011110011111000000101000011100110011001110000000111100112121111221111222211111112111122221221222211122112221111212112112212211211111111111111111111111111111", "positions_angstrom": [[1.491, 1.993, 8.744], [2.437, 4.189, 10.068], [9.067, 2.102, 5.239], [4.559, 9.082, 11.702], [9.126, 8.83, 7.396], [2.21, 6.412, 14.012], [10.117, 4.784, 8.12], [3.852, 3.66, 6.408], [1.049, 8.034, 7.463], [4.319, 8.525, 10.222], [8.272, 7.332, 5.396], [5.706, 0.946, 7.966], [8.357, 3.677, 11.63], [0.248, 10.171, 8.905], [5.2, 6.271, 7.022], [8.322, 10.027, 5.201], [3.523, 3.583, 7.968], [0.616, 1.007, 9.726], [1.548, 5.5, 10.102], [2.636, 8.807, 14.747], [7.244, 10.086, 9.703], [2.605, 4.09, 5.495], [10.39, 8.672, 8.399], [1.551, 0.583, 10.978], [1.401, 5.577, 11.731], [8.369, 2.232, 10.899], [7.425, 10.024, 11.33], [8.353, 5.118, 12.405], [1.323, 4.971, 5.87], [8.034, 4.657, 5.592], [4.728, 7.453, 6.016], [4.507, 6.543, 8.47], [7.152, 0.854, 8.717], [3.943, 8.838, 6.312], [2.25, 6.892, 9.607], [4.949, 4.838, 6.318], [0.004, 5.062, 9.664], [9.481, 3.463, 7.416], [6.614, 1.457, 5.52], [8.233, 0.871, 7.498], [0.058, 4.29, 5.13], [7.382, 2.207, 9.605], [1.098, 3.958, 14.496], [3.585, 7.721, 9.053], [1.112, 4.947, 7.498], [1.286, 8.006, 5.85], [9.842, 1.817, 10.333], [3.658, 1.94, 10.193], [4.82, 10.1, 5.885], [6.773, 6.34, 7.283], [8.484, 6.37, 11.343], [10.038, 7.815, 9.739], [9.26, 3.594, 5.799], [5.319, 1.043, 6.375], [2.795, 2.886, 9.2], [3.869, 7.956, 12.607], [2.963, 1.213, 11.493], [9.29, 6.03, 7.481], [9.034, 8.709, 5.772], [0.013, 8.662, 5.122], [8.076, 6.075, 6.399], [2.578, 8.879, 5.462], [1.52, 6.485, 5.373], [8.101, 0.973, 5.875], [6.139, 9.316, 11.987], [3.44, 7.534, 14.093], [9.4, 7.702, 11.224], [0.902, 9.738, 20.476], [3.565, 8.89, 7.891], [4.25, 2.17, 5.979], [3.901, 0.012, 11.973], [7.803, 1.021, 11.862], [6.916, 5.404, 24.171], [2.068, 10.05, 17.207], [4.204, 5.642, 24.271], [4.679, 8.884, 20.596], [2.446, 4.02, 20.941], [8.274, 8.223, 17.27], [10.362, 7.152, 15.673], [4.321, 1.739, 24.311], [8.228, 0.29, 24.313], [10.203, 0.18, 17.912], [7.961, 3.965, 21.129], [9.13, 2.457, 20.339], [9.183, 5.714, 17.961], [6.986, 7.332, 23.485], [1.422, 3.598, 22.702], [5.282, 7.354, 24.704], [0.002, 3.522, 24.29], [6.273, 3.629, 16.422], [3.065, 2.091, 18.634], [4.015, 5.422, 20.515], [0.157, 7.089, 20.982], [5.866, 5.322, 14.933], [8.248, 1.445, 21.966], [9.758, 5.245, 13.274], [9.578, 9.112, 24.106], [2.322, 7.029, 16.578], [6.707, 7.128, 18.325], [3.762, 4.721, 16.132], [1.539, 3.746, 19.121], [8.044, 8.09, 24.878], [8.331, 6.215, 22.34], [9.194, 5.141, 23.865], [5.711, 1.988, 22.878], [4.406, 1.908, 20.292], [2.735, 2.148, 23.229], [4.914, 5.429, 22.456], [2.729, 1.059, 20.901], [2.35, 5.054, 23.708], [2.999, 0.031, 24.47], [8.503, 9.045, 22.396], [6.406, 3.91, 22.723], [3.9, 4.411, 18.608], [6.723, 5.003, 18.749], [3.168, 9.142, 19.381], [10.277, 6.801, 24.351], [4.194, 8.968, 23.94], [3.073, 3.331, 14.263], [1.714, 0.404, 19.133], [4.651, 3.689, 24.785], [5.512, 0.049, 24.431], [8.039, 3.329, 23.769], [5.612, 0.29, 20.667], [0.513, 2.01, 19.365], [9.124, 5.81, 20.591], [5.237, 6.996, 20.088], [9.405, 1.834, 23.648], [4.677, 6.857, 17.617], [0.226, 0.384, 24.258], [3.408, 9.454, 22.161], [4.437, 2.993, 17.177], [6.848, 0.149, 22.805], [1.539, 7.873, 19.878], [0.06, 5.094, 22.346], [2.897, 7.382, 24.166], [1.708, 0.252, 22.737], [4.748, 6.967, 14.796], [1.314, 6.859, 22.959], [5.819, 8.803, 22.538], [0.254, 1.961, 22.049], [2.79, 6.944, 21.318], [0.856, 8.828, 23.074], [5.155, 3.622, 20.888], [9.09, 4.267, 15.837], [8.674, 9.063, 11.631], [10.294, 9.697, 15.492], [7.962, 7.164, 19.798], [2.721, 2.216, 12.704], [3.343, 5.955, 17.404], [9.499, 0.366, 16.486], [4.709, 4.18, 13.765], [0.456, 8.02, 18.028], [8.224, 0.742, 19.568], [1.045, 3.964, 17.162], [7.175, 5.336, 13.441], [7.028, 6.049, 16.495], [10.284, 4.243, 19.906], [7.616, 4.375, 17.492], [0.077, 7.619, 12.414], [0.702, 6.181, 13.135], [6.849, 0.317, 18.505], [1.388, 8.719, 16.182], [10.125, 1.831, 15.793], [3.567, 2.099, 15.69], [0.062, 3.556, 15.82], [2.267, 6.028, 18.964], [5.567, 1.718, 18.442], [8.368, 3.092, 18.313], [7.709, 0.401, 16.81], [9.6, 7.185, 17.2], [6.062, 9.12, 18.729]]}, "structure_after_r2SCAN": {"cell_angstrom": [10.5, 10.5, 30.0], "elements": "O O O Si O O Si Si O O O O O O Si O O Si Si O O O Si O O Si Si Si Si O O O Si Si O O O O O O O O O Si O Si O O O O O O Si Si Si O Si O Si O Si O O Si O Si Si O O O O O O O Hf Hf O O O Hf O O O Hf O Hf Hf O O O O Hf O Hf O O Hf O Hf O Hf O O Hf O Hf O O O O O O Hf O O O O Hf Hf Hf O O O O O Hf O Hf O O O Hf Hf Hf O O Hf O Hf O O O O O O O O O O V V O O O O O O O V O V Ta Ta O O V O O O O V O", "tags": "0101010001001100011110011111000000101000011100110011001110000000111100112121111221111222211111112111122221221222211122112221111212112112212211211111111111111111111111111111", "positions_angstrom": [[1.491, 1.993, 8.744], [2.434, 4.184, 10.055], [9.067, 2.102, 5.239], [4.572, 9.08, 11.725], [9.126, 8.83, 7.396], [2.26, 6.441, 14.024], [10.117, 4.784, 8.12], [3.852, 3.66, 6.408], [1.049, 8.034, 7.463], [4.29, 8.501, 10.252], [8.272, 7.332, 5.396], [5.706, 0.946, 7.966], [8.366, 3.66, 11.646], [0.268, 10.161, 8.924], [5.2, 6.271, 7.022], [8.322, 10.027, 5.201], [3.523, 3.583, 7.968], [0.622, 1.011, 9.739], [1.554, 5.494, 10.097], [2.749, 8.775, 14.882], [7.272, 10.08, 9.691], [2.605, 4.09, 5.495], [10.39, 8.672, 8.399], [1.553, 0.636, 11.005], [1.477, 5.575, 11.733], [8.369, 2.224, 10.905], [7.453, 10.005, 11.321], [8.397, 5.085, 12.46], [1.323, 4.971, 5.87], [8.034, 4.657, 5.592], [4.728, 7.453, 6.016], [4.507, 6.543, 8.47], [7.152, 0.854, 8.717], [3.943, 8.838, 6.312], [2.244, 6.884, 9.589], [4.949, 4.838, 6.318], [0.007, 5.063, 9.665], [9.481, 3.463, 7.416], [6.614, 1.457, 5.52], [8.233, 0.871, 7.498], [0.058, 4.29, 5.13], [7.371, 2.201, 9.613], [1.262, 4.036, 14.592], [3.583, 7.719, 9.061], [1.112, 4.947, 7.498], [1.286, 8.006, 5.85], [9.831, 1.813, 10.309], [3.661, 1.954, 10.211], [4.82, 10.1, 5.885], [6.773, 6.34, 7.283], [8.504, 6.344, 11.393], [10.04, 7.802, 9.742], [9.26, 3.594, 5.799], [5.319, 1.043, 6.375], [2.798, 2.877, 9.203], [3.933, 7.98, 12.684], [2.981, 1.234, 11.53], [9.29, 6.03, 7.481], [9.034, 8.709, 5.772], [0.013, 8.662, 5.122], [8.076, 6.075, 6.399], [2.578, 8.879, 5.462], [1.52, 6.485, 5.373], [8.101, 0.973, 5.875], [6.158, 9.307, 11.962], [3.526, 7.529, 14.172], [9.421, 7.671, 11.245], [1.068, 9.683, 20.577], [3.565, 8.89, 7.891], [4.25, 2.17, 5.979], [3.911, 0.009, 11.963], [7.822, 1.0, 11.855], [7.111, 5.36, 24.324], [2.221, 9.929, 17.368], [4.399, 5.598, 24.423], [4.87, 8.842, 20.753], [2.61, 3.982, 21.072], [8.388, 8.145, 17.418], [10.451, 7.123, 15.803], [4.515, 1.695, 24.463], [8.423, 0.246, 24.465], [10.38, 0.177, 18.044], [8.155, 3.913, 21.264], [9.328, 2.392, 20.496], [9.272, 5.635, 18.07], [7.18, 7.288, 23.637], [1.616, 3.554, 22.854], [5.477, 7.31, 24.856], [0.196, 3.478, 24.443], [6.434, 3.548, 16.507], [3.244, 2.023, 18.748], [4.191, 5.363, 20.667], [0.332, 7.046, 21.113], [5.956, 5.267, 15.066], [8.444, 1.401, 22.117], [9.844, 5.165, 13.272], [9.773, 9.068, 24.258], [2.43, 6.914, 16.655], [6.836, 7.052, 18.477], [3.976, 4.671, 16.248], [1.71, 3.683, 19.256], [8.239, 8.046, 25.03], [8.526, 6.171, 22.492], [9.389, 5.097, 24.017], [5.906, 1.944, 23.03], [4.589, 1.853, 20.425], [2.929, 2.104, 23.381], [5.109, 5.385, 22.608], [2.915, 1.014, 21.042], [2.544, 5.01, 23.86], [3.193, -0.013, 24.622], [8.698, 9.001, 22.548], [6.601, 3.866, 22.875], [4.037, 4.358, 18.721], [6.825, 4.912, 18.846], [3.358, 9.098, 19.548], [10.472, 6.757, 24.503], [4.388, 8.924, 24.093], [3.214, 3.268, 14.375], [1.905, 0.347, 19.272], [4.846, 3.645, 24.938], [5.707, 0.005, 24.583], [8.234, 3.285, 23.922], [5.803, 0.251, 20.811], [0.702, 1.961, 19.516], [9.311, 5.749, 20.75], [5.393, 6.941, 20.212], [9.6, 1.79, 23.8], [4.788, 6.845, 17.729], [0.421, 0.34, 24.41], [3.593, 9.407, 22.316], [4.603, 2.929, 17.304], [7.043, 0.105, 22.957], [1.718, 7.816, 20.02], [0.25, 5.047, 22.488], [3.092, 7.338, 24.319], [1.902, 0.208, 22.89], [4.822, 6.902, 14.84], [1.508, 6.815, 23.111], [6.013, 8.759, 22.69], [0.442, 1.929, 22.197], [2.967, 6.892, 21.466], [1.05, 8.784, 23.226], [5.32, 3.567, 21.035], [9.252, 4.25, 15.944], [8.7, 9.042, 11.627], [10.442, 9.672, 15.652], [8.116, 7.057, 19.916], [2.786, 2.215, 12.764], [3.482, 5.899, 17.531], [9.695, 0.392, 16.618], [4.84, 4.093, 13.86], [0.589, 7.935, 18.165], [8.399, 0.703, 19.706], [1.221, 3.992, 17.291], [7.266, 5.298, 13.54], [7.117, 5.994, 16.6], [10.464, 4.206, 20.021], [7.754, 4.304, 17.598], [0.103, 7.557, 12.432], [0.778, 6.13, 13.155], [7.029, 0.264, 18.646], [1.506, 8.634, 16.329], [10.387, 1.852, 15.92], [3.718, 2.054, 15.804], [0.246, 3.586, 15.936], [2.452, 6.003, 19.092], [5.75, 1.669, 18.571], [8.529, 3.045, 18.419], [7.916, 0.368, 16.959], [9.714, 7.118, 17.344], [6.25, 9.063, 18.889]]}, "run_times": ["melt and quench of 2 cells with the learned potential PET-MAD, 64 runs (172 atoms): 4,335 to 5,712 s each on 4 vCPUs (AMD EPYC).", "r²SCAN relaxation, 128 runs (172 atoms): 114 to 1,247 s each on 16 vCPUs (AMD EPYC, Intel Xeon).", "HSE06 single point, 4 runs (172 atoms): 740 to 2,369 s each on 16 vCPUs (AMD EPYC, Intel Xeon)."]}